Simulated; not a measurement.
{"formula": "TlUVO6", "space_group": "C2", "property": "band gap", "method": {"name": "HSE06, without phonons or spin–orbit coupling, but for the values that name the coupling", "program": "dft", "known_error": ""}, "notes": ["The change that spin–orbit coupling makes to the gap is from HSE06 made self-consistent with it.", "Coordinates of k are in the reciprocal axes of the conventional cell."], "values": {"band_gap_eV": 3.88, "gap_type": "direct", "valence_top_at": "zone-boundary point k = (0, 0, 0.5)", "conduction_bottom_at": "zone-boundary point k = (0, 0, 0.5)", "least_direct_gap_eV": 3.88, "band_gap_with_spin_orbit_eV": 3.58, "gap_type_with_spin_orbit": "indirect", "least_direct_gap_with_spin_orbit_eV": 3.61}, "structure": {"cell": {"a": 5.04, "b": 11.188, "c": 5.937, "beta": 96.13}, "sites": [["Tl", "2a", 0, 0, 0], ["U", "2b", 0, 0.7035, 0.5], ["V", "2b", 0, 0.4242, 0.5], ["O", "4c", 0.1389, 0.5263, 0.3355], ["O", "4c", 0.255, 0.7052, 0.737], ["O", "4c", 0.2453, 0.8448, 0.3489]], "relaxed_in": "r²SCAN", "starting_structure": "a calculated one from the Alexandria database"}, "ground_state": {"method": "r²SCAN", "program": "dft", "energy_above_hull_meV_per_atom": 23, "band_gap_eV": 2.46, "band_gap_with_spin_orbit_eV": 2.07, "magnetic_order": "none"}, "notes_on_the_results": {"notes": ["A uranyl group also absorbs light from about 2.5 eV (Skrodzki et al., 2018, Sci. Rep. 8, 11629), by an excitation within the group, which a band gap leaves out."]}, "run_times": {"this_property": ["HSE06 single point with band energies, 2 runs (9 atoms): 44 s (24 k-points, bands at 2 k-points) and 1.7 min (60 k-points, bands at 7 k-points) on 16 vCPUs (Intel Xeon).", "HSE06+SOC single point with band energies (9 atoms, 24 k-points, bands at 2 k-points): 2.1 min on 16 vCPUs (Intel Xeon).", "Together these used 71 vCPU-minutes."]}}